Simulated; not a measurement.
{"material": "β-Al₀.₇₅Ga₁.₂₅O₃/β-Al₁.₅In₀.₂₅Ga₀.₂₅O₃ on β-Ga₂O₃(010)", "family": "junctions of β-Ga₂O₃'s alloys", "design": {"substrate": "beta-Ga2O3", "face": "010", "first": "beta-Al0.75Ga1.25O3", "second": "beta-Al1.5In0.25Ga0.25O3"}, "junction": "β-Al₀.₇₅Ga₁.₂₅O₃/β-Al₁.₅In₀.₂₅Ga₀.₂₅O₃ on β-Ga₂O₃(010)", "structure": "β-gallia", "substrate": "β-Ga₂O₃", "face": "(010)", "method": {"program": "dft", "version": "0.2.0 for most permittivities and relaxations of superlattices", "settings": "PAW at 520 eV. Each layer is relaxed in r²SCAN as a strained bulk crystal. Its band edges are those of a dielectric-dependent hybrid, which is PBE0 with its share of exact exchange set once to the inverse of the layer's electronic permittivity in r²SCAN. r²SCAN adds the shifts from a finer k-mesh and from spin–orbit coupling. The potentials at the atoms of an r²SCAN superlattice line up the two layers, whose middles are held while the interfaces relax, and the barriers are the mean of its two interfaces'."}, "check_against_measurements": {"summary": "The barrier for electrons was compared with 10 measured junctions of β-(Al,Ga)₂O₃ on β-Ga₂O₃ (Bhuiyan et al., 2020, 2021 and 2023; Wakabayashi et al., 2018), each a valence offset from photoemission plus measured gaps, with up to 52% Al, which was rounded to eighths. Its mean error was 0.07 eV in a value and 0.12 eV in a change between two junctions, but nine of the ten come from one laboratory and are uncertain by 0.15 to 0.2 eV, and four are on (100), which isn't offered here since its calculated value depends by up to 0.2 eV on where the alloy's cell is cut. The barrier for holes, on which the type of alignment rests, failed its check, and the face's effect, alloys with In or more Al, other substrates and the gaps are unchecked.", "properties": {"barrier for electrons": {"bar": "met", "least_change_taken_as_resolved": "0.2 eV"}}, "failed": {"barrier for holes": "an error in a change of 0.133 eV, against a bar of 0.06 and 0.125 for predicting no change"}}, "warnings": "An alloy is one small ordered cell, the interfaces are undoped, and the atoms don't vibrate. Whether a layer could be grown, or would relax its strain, separate or take another structure, is untested.", "definitions": "The barrier for electrons is the second layer's conduction edge less the first's, and that for holes is the first's valence edge less the second's. Of the four methods, the last is the result, and the only one that the check against measurements speaks of. The substrate only sets the lattice in the plane. Strain is positive under tension, against a lattice that in an alloy is interpolated linearly between calculated ones.", "barriers_from_the_first_layer_into_the_second_eV": {"r²SCAN": {"electrons": 0.187, "holes": 0.037}, "HSE06": {"electrons": 0.12, "holes": 0.039}, "dielectric-dependent hybrid": {"electrons": 0.197, "holes": 0.197}, "that hybrid with spin–orbit coupling": {"electrons": 0.198, "holes": 0.197}}, "calculated_alignment": "straddling (type I)", "layers": [{"material": "β-Al₀.₇₅Ga₁.₂₅O₃", "is_an_ordered_model_of_an_alloy": true, "strains_along_the_cell_vectors_in_the_plane_percent": [1.24, 1.39], "principal_strains_in_the_plane_percent": [1.22, 1.45], "strain_along_the_growth_percent": -1.25, "mean_bonds_A": {"Al–O": 1.943, "Ga–O": 1.996, "Ga–O in tetrahedra": 1.851}, "electronic_permittivity_r2scan": 3.47, "share_of_exact_exchange": 0.288, "orbitals_of_the_edges_r2scan": {"valence": {"O 2p": 0.985, "Ga 4p": 0.005}, "conduction": {"O 2s": 0.302, "O 2p": 0.054, "Al 3s": 0.13, "Ga 4s": 0.495, "Ga 4p": 0.018}}, "gap_eV": {"r²SCAN": 3.505, "HSE06": 4.651, "dielectric-dependent hybrid": 5.781, "that hybrid with spin–orbit coupling": 5.781}, "structure_before_relaxing_A": {"symbols": ["O", "O", "O", "O", "O", "O", "O", "O", "O", "O", "O", "O", "Al", "Al", "Al", "Ga", "Ga", "Ga", "Ga", "Ga"], "cell": [[5.809, 0.0, 0.0], [-2.925066, 11.899769, 0.0], [0.0, 0.0, 2.967325]], "positions": [[0.156354, 1.963462, 0.0], [2.764431, 2.05866, 0.0], [0.04208, 5.902285, 0.0], [2.841854, 5.997484, 0.0], [0.119503, 9.841109, 0.0], [2.72758, 9.936307, 0.0], [4.304387, 0.047599, 1.483662], [1.582036, 3.891225, 1.483662], [4.190113, 3.986423, 1.483662], [-1.306179, 7.913346, 1.483662], [1.301898, 8.008545, 1.483662], [-1.420453, 11.85217, 1.483662], [2.990452, 4.045922, 0.0], [-0.106518, 7.853848, 0.0], [1.356015, 1.903963, 1.483662], [1.527919, 9.995806, 1.483662], [4.354899, 1.070979, 0.0], [-1.470965, 10.82879, 0.0], [-0.008432, 4.878905, 1.483662], [2.892366, 7.020864, 1.483662]]}, "structure_after_relaxing_A": {"symbols": ["O", "O", "O", "O", "O", "O", "O", "O", "O", "O", "O", "O", "Al", "Al", "Al", "Ga", "Ga", "Ga", "Ga", "Ga"], "cell": [[5.809, 0.0, 0.0], [-2.925066, 11.899769, 0.0], [0.0, 0.0, 2.95376]], "positions": [[0.21836, 1.962715, 0.0], [2.754704, 2.111545, -0.0], [0.033759, 5.935364, -0.0], [2.833933, 5.91884, 0.0], [0.085036, 9.783703, 0.0], [2.744145, 9.946777, -0.0], [4.305986, 0.058262, 1.47688], [1.589529, 3.864084, 1.47688], [4.138182, 4.002829, 1.47688], [-1.268801, 7.844284, 1.47688], [1.271935, 7.977441, 1.47688], [-1.406892, 11.941722, 1.47688], [2.953981, 4.054633, -0.0], [-0.094406, 7.811038, 0.0], [1.396392, 1.922382, 1.47688], [1.501408, 10.006443, 1.47688], [4.375224, 1.144055, -0.0], [-1.46109, 10.853336, -0.0], [-0.026263, 4.848927, 1.47688], [2.89422, 7.009311, 1.47688]]}}, {"material": "β-Al₁.₅In₀.₂₅Ga₀.₂₅O₃", "is_an_ordered_model_of_an_alloy": true, "strains_along_the_cell_vectors_in_the_plane_percent": [1.57, 1.26], "principal_strains_in_the_plane_percent": [1.03, 1.67], "strain_along_the_growth_percent": -0.57, "mean_bonds_A": {"In–O": 2.14, "Al–O": 1.959, "Al–O in tetrahedra": 1.788, "Ga–O in tetrahedra": 1.832}, "electronic_permittivity_r2scan": 3.22, "share_of_exact_exchange": 0.311, "orbitals_of_the_edges_r2scan": {"valence": {"O 2p": 0.979, "Al 3p": 0.013}, "conduction": {"O 2s": 0.271, "O 2p": 0.119, "In 5s": 0.227, "Al 3s": 0.195, "Al 3p": 0.02, "Ga 4s": 0.154, "Ga 4p": 0.01}}, "gap_eV": {"r²SCAN": 3.729, "HSE06": 4.81, "dielectric-dependent hybrid": 6.175, "that hybrid with spin–orbit coupling": 6.176}, "structure_before_relaxing_A": {"symbols": ["O", "O", "O", "O", "O", "O", "O", "O", "O", "O", "O", "O", "In", "Al", "Al", "Al", "Al", "Al", "Ga", "Al"], "cell": [[5.809, 0.0, 0.0], [-2.925066, 11.899769, 0.0], [0.0, 0.0, 2.964996]], "positions": [[0.156354, 1.963462, 0.0], [2.764431, 2.05866, 0.0], [0.04208, 5.902285, 0.0], [2.841854, 5.997484, 0.0], [0.119503, 9.841109, 0.0], [2.72758, 9.936307, 0.0], [4.304387, 0.047599, 1.482498], [1.582036, 3.891225, 1.482498], [4.190113, 3.986423, 1.482498], [-1.306179, 7.913346, 1.482498], [1.301898, 8.008545, 1.482498], [-1.420453, 11.85217, 1.482498], [2.990452, 4.045922, 0.0], [-0.106518, 7.853848, 0.0], [1.356015, 1.903963, 1.482498], [1.527919, 9.995806, 1.482498], [4.354899, 1.070979, 0.0], [-1.470965, 10.82879, 0.0], [-0.008432, 4.878905, 1.482498], [2.892366, 7.020864, 1.482498]]}, "structure_after_relaxing_A": {"symbols": ["O", "O", "O", "O", "O", "O", "O", "O", "O", "O", "O", "O", "In", "Al", "Al", "Al", "Al", "Al", "Ga", "Al"], "cell": [[5.809, 0.0, 0.0], [-2.925066, 11.899769, 0.0], [0.0, 0.0, 2.971924]], "positions": [[0.13476, 1.704797, -0.0], [2.718305, 1.854453, 0.0], [0.120768, 6.057026, 0.0], [2.886098, 6.268058, 0.0], [0.092887, 9.857814, -0.0], [2.696955, 10.00738, 0.0], [4.272882, 0.004858, 1.485962], [1.425205, 3.748641, 1.485962], [4.359818, 3.965542, 1.485962], [-1.239926, 7.943781, 1.485962], [1.340936, 8.121024, 1.485962], [-1.448639, 11.724674, 1.485962], [2.936573, 4.087418, 0.0], [-0.048732, 7.940685, -0.0], [1.30665, 1.702441, 1.485962], [1.496488, 10.046925, 1.485962], [4.316348, 0.968575, 0.0], [-1.495926, 10.773087, 0.0], [0.032327, 4.988438, 1.485962], [2.935563, 7.232073, 1.485962]]}}], "superlattice": {"thicknesses_A": {"β-Al₀.₇₅Ga₁.₂₅O₃": 10.3, "β-Al₁.₅In₀.₂₅Ga₀.₂₅O₃": 10.4}, "atoms_held": [2, 5, 9, 12, 16, 19, 22, 25, 29, 32, 36, 39, 44, 47, 50, 53, 58, 61, 64, 67, 71, 74, 78, 81, 85, 88, 93, 96, 100, 103, 107, 110, 113, 116, 121, 124, 127, 130, 135, 138], "structure_before_relaxing_A": {"symbols": ["O", "O", "O", "O", "O", "O", "O", "O", "O", "O", "O", "O", "O", "O", "O", "O", "O", "O", "O", "O", "O", "O", "O", "O", "O", "O", "O", "O", "O", "O", "O", "O", "O", "O", "O", "O", "O", "O", "O", "O", "O", "O", "Al", "Al", "Al", "Al", "Al", "Al", "Al", "Al", "Al", "Al", "Ga", "Ga", "Ga", "Ga", "Ga", "Ga", "Ga", "Ga", "Ga", "Ga", "Ga", "Ga", "Ga", "Ga", "Ga", "Ga", "Ga", "Ga", "O", "O", "O", "O", "O", "O", "O", "O", "O", "O", "O", "O", "O", "O", "O", "O", "O", "O", "O", "O", "O", "O", "O", "O", "O", "O", "O", "O", "O", "O", "O", "O", "O", "O", "O", "O", "O", "O", "O", "O", "O", "O", "In", "In", "In", "Al", "Al", "Al", "Al", "Al", "Al", "Al", "Al", "Al", "Al", "Al", "Al", "Al", "Al", "Al", "Al", "Al", "Al", "Ga", "Ga", "Ga", "Ga", "Al", "Al", "Al"], "cell": [[5.809, 0.0, 0.0], [-2.925066, 11.899769, 0.0], [0.0, 0.0, 20.739894]], "positions": [[0.21836, 1.962715, 0.0], [0.21836, 1.962715, 2.95376], [0.21836, 1.962715, 5.90752], [0.21836, 1.962715, 8.86128], [2.754704, 2.111545, 2.95376], [2.754704, 2.111545, 5.90752], [2.754704, 2.111545, 8.86128], [0.033759, 5.935364, 0.0], [0.033759, 5.935364, 2.95376], [0.033759, 5.935364, 5.90752], [0.033759, 5.935364, 8.86128], [2.833933, 5.91884, 2.95376], [2.833933, 5.91884, 5.90752], [2.833933, 5.91884, 8.86128], [0.085036, 9.783703, 0.0], [0.085036, 9.783703, 2.95376], [0.085036, 9.783703, 5.90752], [0.085036, 9.783703, 8.86128], [2.744145, 9.946777, 2.95376], [2.744145, 9.946777, 5.90752], [2.744145, 9.946777, 8.86128], [4.305986, 0.058262, 1.47688], [4.305986, 0.058262, 4.43064], [4.305986, 0.058262, 7.3844], [1.589529, 3.864084, 1.47688], [1.589529, 3.864084, 4.43064], [1.589529, 3.864084, 7.3844], [1.589529, 3.864084, 10.33816], [4.138182, 4.002829, 1.47688], [4.138182, 4.002829, 4.43064], [4.138182, 4.002829, 7.3844], [-1.268801, 7.844284, 1.47688], [-1.268801, 7.844284, 4.43064], [-1.268801, 7.844284, 7.3844], [-1.268801, 7.844284, 10.33816], [1.271935, 7.977441, 1.47688], [1.271935, 7.977441, 4.43064], [1.271935, 7.977441, 7.3844], [1.518174, 0.041953, 1.47688], [1.518174, 0.041953, 4.43064], [1.518174, 0.041953, 7.3844], [1.518174, 0.041953, 10.33816], [2.953981, 4.054633, 0.0], [2.953981, 4.054633, 2.95376], [2.953981, 4.054633, 5.90752], [2.953981, 4.054633, 8.86128], [-0.094406, 7.811038, 2.95376], [-0.094406, 7.811038, 5.90752], [-0.094406, 7.811038, 8.86128], [1.396392, 1.922382, 1.47688], [1.396392, 1.922382, 4.43064], [1.396392, 1.922382, 7.3844], [1.501408, 10.006443, 1.47688], [1.501408, 10.006443, 4.43064], [1.501408, 10.006443, 7.3844], [1.501408, 10.006443, 10.33816], [4.375224, 1.144055, 0.0], [4.375224, 1.144055, 2.95376], [4.375224, 1.144055, 5.90752], [4.375224, 1.144055, 8.86128], [-1.46109, 10.853336, 2.95376], [-1.46109, 10.853336, 5.90752], [-1.46109, 10.853336, 8.86128], [-0.026263, 4.848927, 1.47688], [-0.026263, 4.848927, 4.43064], [-0.026263, 4.848927, 7.3844], [2.89422, 7.009311, 1.47688], [2.89422, 7.009311, 4.43064], [2.89422, 7.009311, 7.3844], [2.89422, 7.009311, 10.33816], [0.13476, 1.704797, 11.824122], [0.13476, 1.704797, 14.796046], [0.13476, 1.704797, 17.76797], [2.718305, 1.854453, 11.824122], [2.718305, 1.854453, 14.796046], [2.718305, 1.854453, 17.76797], [2.718305, 1.854453, 0.0], [0.120768, 6.057026, 11.824122], [0.120768, 6.057026, 14.796046], [0.120768, 6.057026, 17.76797], [2.886098, 6.268058, 11.824122], [2.886098, 6.268058, 14.796046], [2.886098, 6.268058, 17.76797], [2.886098, 6.268058, 0.0], [0.092887, 9.857814, 11.824122], [0.092887, 9.857814, 14.796046], [0.092887, 9.857814, 17.76797], [2.696955, 10.00738, 11.824122], [2.696955, 10.00738, 14.796046], [2.696955, 10.00738, 17.76797], [2.696955, 10.00738, 0.0], [4.272882, 0.004858, 10.33816], [4.272882, 0.004858, 13.310084], [4.272882, 0.004858, 16.282008], [4.272882, 0.004858, 19.253932], [1.425205, 3.748641, 13.310084], [1.425205, 3.748641, 16.282008], [1.425205, 3.748641, 19.253932], [4.359818, 3.965542, 10.33816], [4.359818, 3.965542, 13.310084], [4.359818, 3.965542, 16.282008], [4.359818, 3.965542, 19.253932], [-1.239926, 7.943781, 13.310084], [-1.239926, 7.943781, 16.282008], [-1.239926, 7.943781, 19.253932], [1.340936, 8.121024, 10.33816], [1.340936, 8.121024, 13.310084], [1.340936, 8.121024, 16.282008], [1.340936, 8.121024, 19.253932], [-1.448639, 11.724674, 13.310084], [-1.448639, 11.724674, 16.282008], [-1.448639, 11.724674, 19.253932], [2.936573, 4.087418, 11.824122], [2.936573, 4.087418, 14.796046], [2.936573, 4.087418, 17.76797], [-0.048732, 7.940685, 11.824122], [-0.048732, 7.940685, 14.796046], [-0.048732, 7.940685, 17.76797], [-0.048732, 7.940685, 0.0], [1.30665, 1.702441, 10.33816], [1.30665, 1.702441, 13.310084], [1.30665, 1.702441, 16.282008], [1.30665, 1.702441, 19.253932], [1.496488, 10.046925, 13.310084], [1.496488, 10.046925, 16.282008], [1.496488, 10.046925, 19.253932], [4.316348, 0.968575, 11.824122], [4.316348, 0.968575, 14.796046], [4.316348, 0.968575, 17.76797], [-1.495926, 10.773087, 11.824122], [-1.495926, 10.773087, 14.796046], [-1.495926, 10.773087, 17.76797], [-1.495926, 10.773087, 0.0], [0.032327, 4.988438, 10.33816], [0.032327, 4.988438, 13.310084], [0.032327, 4.988438, 16.282008], [0.032327, 4.988438, 19.253932], [2.935563, 7.232073, 13.310084], [2.935563, 7.232073, 16.282008], [2.935563, 7.232073, 19.253932]]}, "structure_after_relaxing_A": {"symbols": ["O", "O", "O", "O", "O", "O", "O", "O", "O", "O", "O", "O", "O", "O", "O", "O", "O", "O", "O", "O", "O", "O", "O", "O", "O", "O", "O", "O", "O", "O", "O", "O", "O", "O", "O", "O", "O", "O", "O", "O", "O", "O", "Al", "Al", "Al", "Al", "Al", "Al", "Al", "Al", "Al", "Al", "Ga", "Ga", "Ga", "Ga", "Ga", "Ga", "Ga", "Ga", "Ga", "Ga", "Ga", "Ga", "Ga", "Ga", "Ga", "Ga", "Ga", "Ga", "O", "O", "O", "O", "O", "O", "O", "O", "O", "O", "O", "O", "O", "O", "O", "O", "O", "O", "O", "O", "O", "O", "O", "O", "O", "O", "O", "O", "O", "O", "O", "O", "O", "O", "O", "O", "O", "O", "O", "O", "O", "O", "In", "In", "In", "Al", "Al", "Al", "Al", "Al", "Al", "Al", "Al", "Al", "Al", "Al", "Al", "Al", "Al", "Al", "Al", "Al", "Al", "Ga", "Ga", "Ga", "Ga", "Al", "Al", "Al"], "cell": [[5.809, 0.0, 0.0], [-2.925066, 11.899769, 0.0], [0.0, 0.0, 20.739894]], "positions": [[0.212475, 1.855452, -0.014542], [0.227804, 1.932545, 2.93488], [0.21836, 1.962715, 5.90752], [0.226476, 1.868067, 8.864851], [2.751859, 2.10147, 2.941851], [2.754704, 2.111545, 5.90752], [2.747171, 2.075032, 8.849168], [0.062565, 6.002832, 0.03081], [0.0332, 5.94834, 2.959779], [0.033759, 5.935364, 5.90752], [0.05689, 5.99271, 8.827868], [2.821655, 5.930883, 2.935351], [2.833933, 5.91884, 5.90752], [2.833719, 5.939356, 8.899405], [0.058248, 9.825985, -0.053496], [0.087226, 9.784042, 2.953205], [0.085036, 9.783703, 5.90752], [0.093731, 9.79795, 8.852401], [2.741143, 9.955694, 2.943552], [2.744145, 9.946777, 5.90752], [2.732617, 9.941538, 8.877566], [4.286877, 0.044128, 1.469333], [4.305986, 0.058262, 4.43064], [4.30544, 0.053735, 7.383611], [1.57832, 3.86372, 1.472102], [1.589529, 3.864084, 4.43064], [1.584658, 3.861375, 7.377705], [1.518711, 3.804316, 10.213954], [4.124485, 4.038852, 1.50706], [4.138182, 4.002829, 4.43064], [4.13823, 4.012434, 7.347188], [-1.277799, 7.871175, 1.471851], [-1.268801, 7.844284, 4.43064], [-1.276169, 7.857365, 7.380132], [-1.244962, 7.911754, 10.333261], [1.277806, 8.010152, 1.45864], [1.271935, 7.977441, 4.43064], [1.275271, 7.98546, 7.37893], [1.511803, -0.037623, 1.400263], [1.518174, 0.041953, 4.43064], [1.52272, 0.020532, 7.392892], [1.492922, -0.074092, 10.411087], [2.934038, 4.054583, 0.062203], [2.944835, 4.056023, 2.966277], [2.953981, 4.054633, 5.90752], [2.943521, 4.036012, 8.787804], [-0.098348, 7.830064, 2.95366], [-0.094406, 7.811038, 5.90752], [-0.085232, 7.857558, 8.846627], [1.395309, 1.864007, 1.45079], [1.396392, 1.922382, 4.43064], [1.394608, 1.891478, 7.391626], [1.518581, 10.014347, 1.443228], [1.501408, 10.006443, 4.43064], [1.502578, 10.012779, 7.384632], [1.508233, 10.034554, 10.37492], [4.351504, 1.082596, -0.042722], [4.374097, 1.131037, 2.942585], [4.375224, 1.144055, 5.90752], [4.360835, 1.114279, 8.88129], [-1.457415, 10.853667, 2.939174], [-1.46109, 10.853336, 5.90752], [-1.467096, 10.831931, 8.872928], [-0.03191, 4.872041, 1.479813], [-0.026263, 4.848927, 4.43064], [-0.028926, 4.86045, 7.382856], [2.891758, 7.010481, 1.443816], [2.89422, 7.009311, 4.43064], [2.892344, 7.009216, 7.391635], [2.909042, 7.110145, 10.336053], [0.141608, 1.792985, 11.831565], [0.13476, 1.704797, 14.796046], [0.1358, 1.758475, 17.773241], [2.734132, 1.891434, 11.828147], [2.718305, 1.854453, 14.796046], [2.728633, 1.878342, 17.77066], [2.74397, 2.066878, -0.000315], [0.06623, 5.987654, 11.789105], [0.120768, 6.057026, 14.796046], [0.079634, 5.999063, 17.808985], [2.861991, 6.194749, 11.923379], [2.886098, 6.268058, 14.796046], [2.86669, 6.239145, 17.730675], [2.83349, 5.990086, -0.106052], [0.068752, 9.840086, 11.868696], [0.092887, 9.857814, 14.796046], [0.08152, 9.837622, 17.783908], [2.735069, 9.994109, 11.895012], [2.696955, 10.00738, 14.796046], [2.698902, 10.011271, 17.758377], [2.734771, 10.014445, -0.078565], [4.289215, 0.05889, 10.386939], [4.280229, 0.013005, 13.309525], [4.272882, 0.004858, 16.282008], [4.275009, -0.002777, 19.205574], [1.446861, 3.74858, 13.293305], [1.425205, 3.748641, 16.282008], [1.511637, 3.804219, 19.377457], [4.248874, 3.975227, 10.115798], [4.364197, 3.937682, 13.294063], [4.359818, 3.965542, 16.282008], [4.237412, 3.984936, 19.468791], [-1.239593, 7.926207, 13.313891], [-1.239926, 7.943781, 16.282008], [-1.279712, 7.8709, 19.262034], [1.271423, 8.035433, 10.346088], [1.331295, 8.109844, 13.312894], [1.340936, 8.121024, 16.282008], [1.335777, 8.070264, 19.259173], [-1.443408, 11.757036, 13.328316], [-1.448639, 11.724674, 16.282008], [-1.431901, 11.790809, 19.238068], [2.977422, 4.083686, 11.762078], [2.936573, 4.087418, 14.796046], [2.960621, 4.094798, 17.822334], [-0.07061, 7.892655, 11.826791], [-0.048732, 7.940685, 14.796046], [-0.069674, 7.901913, 17.786016], [-0.090721, 7.874114, -0.004736], [1.350572, 1.809694, 10.365114], [1.315688, 1.741106, 13.325798], [1.30665, 1.702441, 16.282008], [1.351312, 1.785934, 19.239748], [1.48861, 10.041222, 13.326287], [1.496488, 10.046925, 16.282008], [1.491665, 10.021569, 19.230736], [4.338113, 1.020469, 11.857586], [4.316348, 0.968575, 14.796046], [4.327949, 0.987061, 17.75116], [-1.481789, 10.801367, 11.852656], [-1.495926, 10.773087, 14.796046], [-1.494635, 10.784124, 17.776637], [-1.478428, 10.817914, -0.031412], [0.006501, 4.907269, 10.289642], [0.039307, 4.969063, 13.310682], [0.032327, 4.988438, 16.282008], [-0.000389, 4.913567, 19.309843], [2.930216, 7.23566, 13.332739], [2.935563, 7.232073, 16.282008], [2.905702, 7.121057, 19.254494]]}}, "run_times": ["r²SCAN relaxation of a strained layer in the DFT code (20 atoms): 41 s on 16 vCPUs (AMD EPYC).", "r²SCAN bands and permittivity of a strained layer in the DFT code (20 atoms): 255 s on 16 vCPUs (AMD EPYC).", "r²SCAN, HSE06, dielectric-dependent hybrid and spin–orbit levels of a strained layer in the DFT code (20 atoms): 111 s on 16 vCPUs (Intel Xeon).", "r²SCAN relaxation of a strained layer in the DFT code (20 atoms): 49 s on 16 vCPUs (Intel Xeon).", "r²SCAN bands and permittivity of a strained layer in the DFT code (20 atoms): 80 s on 16 vCPUs (AMD EPYC).", "r²SCAN, HSE06, dielectric-dependent hybrid and spin–orbit levels of a strained layer in the DFT code (20 atoms): 96 s on 16 vCPUs (Intel Xeon).", "r²SCAN relaxation of the superlattice (140 atoms): 75 s on 16 vCPUs (AMD EPYC)."]}